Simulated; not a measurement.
{"formula": "Cs2NaBiF6", "space_group": "Fm-3m", "property": "refractive index and optical absorption", "method": {"name": "r²SCAN with spin–orbit coupling, by independent particles, with the shift that would give HSE06's gap without the coupling, and without excitons, local fields or phonons", "program": "dft", "known_error": "In our tests it missed 15 measured gaps of compounds of Tl, Pb or Bi by 0.4 eV on average, mostly too low, and eight refractive indices were 4% too high."}, "notes": ["Each transition is smeared by 0.1 eV, which limits how well an onset is placed.", "The remaining notes are on the crystal's structure and ground state.", "Without spin–orbit coupling, the gap in r²SCAN of a compound of Pb, Bi or Po can be far wider than the real one, as it is in PbTe and Bi₂Te₃.", "With spin–orbit coupling a gap in r²SCAN is usually too narrow, so it needn't be nearer the real one than the gap without."], "structure": {"cell": {"a": 9.154}, "sites": [["Cs", "8c", 0.25, 0.25, 0.25], ["Na", "4a", 0, 0, 0], ["Bi", "4b", 0.5, 0.5, 0.5], ["F", "24e", 0.2524, 0, 0]], "relaxed_in": "r²SCAN", "starting_structure": "a measured one from the Crystallography Open Database"}, "values": {"refractive_index_at_long_wavelengths": 1.61, "electronic_permittivity": 2.59, "refractive_index_at_589_nm": 1.63, "abbe_number": 40, "onset_of_direct_absorption_at_1_per_μm_eV": 5.56, "onset_above_band_gap_eV": 0.34, "onset_of_direct_absorption_at_10_per_μm_eV": 5.56, "direct_absorption_at_589_nm_per_μm": 0, "efficiency_of_an_ideal_solar_cell_0.5_μm_thick_by_direct_absorption_percent": 0.0}, "ground_state": {"method": "r²SCAN", "program": "dft", "energy_above_hull_meV_per_atom": 0, "magnetic_order": "none"}, "notes_on_the_results": {"notes": ["Every transition is moved up by 0.88 eV, which without the coupling would make the least direct gap 6.68 eV, as in HSE06. The coupling narrows r²SCAN's least direct gap by 1.11 eV, to 4.69 eV, which the shift makes 5.56 eV. It narrows r²SCAN's band gap by 1.23 eV, and the same change turns the 6.46 eV in HSE06 into 5.22 eV.", "Up to 13 eV, the mean ε₂, smoothed, has peaks of 3.7 at 7.5 eV, 2.0 at 9.6 eV and 1.7 at 11.4 eV.", "Without the coupling, by the same functional and shift, absorption would reach 1 per μm at 6.68 eV, which is 0.22 eV above its band gap of 6.46 eV; the index at 589 nm would be 1.61; the Abbe number would be 49.0; a film's efficiency would be 0.0%."]}, "run_times": {"this_property": ["r²SCAN single point (10 atoms, 4×4×4 k-mesh): 7 s on 4 vCPUs (AMD EPYC).", "HSE06 single point with band energies (10 atoms, 3×3×3 k-mesh, bands at 4 k-points): 11 s on 16 vCPUs (AMD EPYC).", "r²SCAN+SOC single point with band energies (10 atoms, 4×4×4 k-mesh, with a search for the band edges over many further k-points): 5 s on 16 vCPUs (AMD EPYC).", "r²SCAN+SOC single point with independent-particle optics (10 atoms, 5×5×5 k-mesh, 30×30×30 k-mesh for the optics, 82 empty bands): 2.3 h on 16 vCPUs (AMD EPYC).", "r²SCAN single point with independent-particle optics (10 atoms, 5×5×5 k-mesh, 30×30×30 k-mesh for the optics, 41 empty bands): 93 s on 16 vCPUs (AMD EPYC).", "r²SCAN single point with independent-particle optics (10 atoms, 5×5×5 k-mesh, 41 empty bands): 90 s on 4 vCPUs (AMD EPYC).", "Together these used 38 vCPU-hours."]}}